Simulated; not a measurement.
{"formula": "LuF3", "space_group": "Pm-3m", "property": "refractive index and optical absorption", "method": {"name": "r²SCAN by independent particles, moved to HSE06's gap, without excitons, local fields, phonons or spin–orbit coupling", "program": "dft", "known_error": "In our tests on 54 crystals with direct gaps over 1.2 eV, it missed the refractive index measured below the gap by 3% on average, while Abbe numbers were about a quarter too high, and absorption near the edge was often only half the measured."}, "notes": ["r²SCAN puts lutetium's filled 4f level too high, so it may form the valence top here or mix into it, where a real crystal's doesn't.", "The onsets rest on HSE06's gap, which is too narrow in such halides, and leave out excitons, which lower a real edge and so take back part of that error. In our tests on five, that gap lay from 1.5 eV under the measured edge of absorption to 0.3 above it.", "The remaining notes are on the crystal's structure and ground state.", "r²SCAN puts Lu's filled 4f levels above fluorine's 2p band, so a fluoride's gap can be too narrow in r²SCAN. In our tests two Lu fluorides' gaps lay 1.2 to 1.3 eV under those with Y in place of Lu, against 0.2 to 0.3 in HSE06.", "The gap of a halide in r²SCAN is typically 25 to 35% too narrow, by our tests."], "caution": "Some of these results are doubtful; see the notes after them.", "values": {"refractive_index_at_long_wavelengths": 1.38, "electronic_permittivity": 1.9, "refractive_index_at_589_nm": 1.38, "abbe_number": 110, "onset_of_direct_absorption_at_1_per_μm_eV": 9.09, "onset_above_band_gap_eV": 0.12, "onset_of_direct_absorption_at_10_per_μm_eV": 10.63, "direct_absorption_at_589_nm_per_μm": 0, "efficiency_of_an_ideal_solar_cell_0.5_μm_thick_by_direct_absorption_percent": 0.0}, "measured": ["Measured on LuF3 (Pnma): electronic permittivity 2.453 (along c, 295 K, polarized infrared reflectance).", "Measured on LuF3 (Pnma): electronic permittivity 2.367 (along b, 295 K, polarized infrared reflectance).", "Measured on LuF3 (Pnma): refractive index 1.525 (at 589 nm).", "Measured on LuF3 (Pnma): refractive index 1.525 (at 589 nm, only one index listed)."], "structure": {"cell": {"a": 4.265}, "sites": [["Lu", "1a", 0, 0, 0], ["F", "3d", 0.5, 0, 0]], "relaxed_in": "r²SCAN", "starting_structure": "a calculated one from the Alexandria database"}, "ground_state": {"method": "r²SCAN", "program": "dft", "energy_above_hull_meV_per_atom": 79, "magnetic_order": "none"}, "notes_on_the_results": {"notes": ["Every transition is moved up by 2.32 eV, which makes the least direct gap 8.97 eV, as in HSE06. That is also its band gap.", "The transition across r²SCAN's least direct gap, at Γ, is weak: its Kane energy 2|p|²/m is 0.88 eV, as a mean over polarisations. That is summed over the 3 transitions within about 0.03 eV of the lowest. The first transition at that point whose mean Kane energy is 1 eV or more lies 1.56 eV higher.", "Up to 16 eV, the mean ε₂, smoothed by 0.1 eV, has peaks of 1.8 at 11.9 eV and 2.6 at 13.5 eV.", "Spin–orbit coupling, which is left out, narrows the least direct gap by 0.28 eV, and may move the onsets by as much.", "The remaining notes are on the crystal's structure and ground state.", "The crystal lies 79 meV per atom above another structure of this formula, one built by analogy with a form of ErF₃, in space group Pnma."]}, "run_times": {"this_property": ["HSE06 single point with band energies (4 atoms, 54 k-points, bands at 2 k-points): 3 s on 16 vCPUs (AMD EPYC).", "r²SCAN single point with independent-particle optics (4 atoms, 256 k-points, 47 bands, k·p interpolation between the k-points): 16 s on 4 vCPUs (Intel Xeon).", "r²SCAN single point with independent-particle optics (4 atoms, 256 k-points, 1 k-point for the optics, 17 empty bands): 4 s on 4 vCPUs (Intel Xeon).", "Together these used 2.1 vCPU-minutes."]}}